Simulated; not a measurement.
{"formula": "C28H20N6", "space_group": "P-1", "property": "Bader charges", "method": {"name": "r²SCAN+rVV10, with Bader's analysis of the density", "program": "our DFT code", "known_error": "In our tests on over 100 crystals, our DFT code's and VASP's mean charges of an element differed by 0.01 e in the median, and by about 0.3 e at most, in perchlorates, where our DFT code's match a calculation with all the electrons."}, "notes": ["Sites are numbered by element in the order of the structure's list, and are given only where an element's atoms differ by 0.05 e or more.", "A Bader charge is not an oxidation state: in a salt it's usually smaller, and in an alloy it also counts how the atoms share the space.", "Our own script averages the atoms' charges, and gives any maximum of the density on a bond between two like atoms of a non-metal or metalloid to those atoms."], "caution": "The crystal's structure or ground state is in some doubt; see the notes after the results.", "values": {"mean_charges_e": {"C": 0.22, "H": 0.07, "N": -1.26}, "charges_of_unlike_sites_e": {"C1": -0.02, "C2": -0.04, "C3": 0.14, "C4": -0.04, "C5": -0.05, "C6": 0.08, "C7": 0.97, "C8": 0.14, "C9": -0.02, "C10": 0.95, "C11": 0.08, "C12": -0.05, "C13": -0.07, "C14": 0.96, "H1": 0.07, "H2": 0.07, "H3": 0.17, "H4": 0.04, "H5": 0.11, "H6": 0.04, "H7": 0.03, "H8": 0.07, "H9": 0.06, "H10": 0.09, "N1": -1.23, "N2": -1.31, "N3": -1.23}, "mean_basin_volumes_Å3": {"C": 9.9, "H": 6.3, "N": 22.0}}, "structure": {"cell": {"a": 6.949, "b": 8.143, "c": 10.347, "alpha": 79.99, "beta": 77.73, "gamma": 71.41}, "sites": [["C", "2i", 0.0751, 0.2462, 0.1172], ["C", "2i", 0.0736, 0.4083, 0.1474], ["C", "2i", 0.0888, 0.136, 0.4766], ["C", "2i", 0.0968, 0.4918, 0.7736], ["C", "2i", 0.0965, 0.8129, 0.8299], ["C", "2i", 0.1141, 0.8356, 0.4586], ["C", "2i", 0.1806, 0.274, 0.4535], ["C", "2i", 0.2027, 0.9715, 0.4344], ["C", "2i", 0.2579, 0.1394, 0.0318], ["C", "2i", 0.2616, 0.626, 0.1368], ["C", "2i", 0.2634, 0.4672, 0.0913], ["C", "2i", 0.2676, 0.5516, 0.723], ["C", "2i", 0.2664, 0.7131, 0.7507], ["C", "2i", 0.4093, 0.9446, 0.3676], ["H", "2i", 0.0968, 0.3667, 0.7506], ["H", "2i", 0.0951, 0.9398, 0.8497], ["H", "2i", 0.201, 0.7092, 0.4268], ["H", "2i", 0.2283, 0.0246, 0.0103], ["H", "2i", 0.2848, 0.4864, -0.0179], ["H", "2i", 0.3019, 0.2139, 0.9378], ["H", "2i", 0.3923, 0.0932, 0.082], ["H", "2i", 0.3995, 0.4734, 0.6613], ["H", "2i", 0.3964, 0.7627, 0.709], ["H", "2i", 0.4016, 0.3654, 0.117], ["N", "2i", 0.2562, 0.3852, 0.4359], ["N", "2i", 0.2632, 0.7514, 0.1737], ["N", "2i", 0.4222, 0.0744, 0.6855]], "relaxed_in": "r²SCAN+rVV10", "starting_structure": "a measured one from the Crystallography Open Database"}, "ground_state": {"method": "r²SCAN+rVV10", "program": "our DFT code", "energy_above_hull_meV_per_atom": 272, "magnetic_order": "none"}, "notes_on_the_results": {"notes": ["The remaining notes are on the crystal's structure and ground state.", "Its volume ends 9% smaller than in the measured structure from which it began. The calculation leaves out thermal and zero-point expansion.", "In our tests on crystals of molecules, so narrow a gap in r²SCAN+rVV10 was typically 25 to 40% narrower than HSE06's, which may itself be too narrow."]}, "run_times": {"this_property": ["Our DFT code, r²SCAN+rVV10 single point with Bader charges (54 atoms, 90 k-points): 32 s on 16 vCPUs (AMD EPYC)."]}}